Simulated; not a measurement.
{"formula": "Tl2HgAuCl6", "space_group": "C2/m", "property": "band gap", "method": {"name": "HSE06, without phonons or spin–orbit coupling, but for the values that name the coupling", "program": "dft", "known_error": "We have no test on such magnets, and in our tests on 44 magnetic insulators of 3d metals HSE06 missed the measured gap by 0.7 eV on average."}, "notes": ["Whether the gap is direct is judged in the zone of the magnetic cell, which is twice as large as the crystal's primitive cell and folds its bands.", "That is with the moments along c, and is only an estimate, since a magnet's band edges may be other states in the two methods.", "The remaining notes are on the crystal's structure and ground state.", "r²SCAN+rVV10 can choose the wrong magnetic order, or give one to a crystal that really has none."], "values": {"band_gap_eV": 1.52, "gap_type": "indirect", "least_direct_gap_eV": 1.55, "band_gap_with_spin_orbit_eV": 1.5, "sizes_of_the_largest_moments_within_atomic_spheres_μB": {"Au": 0.44}}, "structure": {"cell": {"a": 11.563, "b": 6.943, "c": 8.02, "beta": 118.75}, "sites": [["Tl", "4i", 0.2168, 0, 0.7042], ["Hg", "2a", 0, 0, 0], ["Au", "2d", 0, 0.5, 0.5], ["Cl", "4i", 0.229, 0, 0.1222], ["Cl", "8j", 0.053, 0.2535, 0.3325]], "relaxed_in": "r²SCAN+rVV10", "starting_structure": "a calculated one from the Alexandria database"}, "ground_state": {"method": "r²SCAN+rVV10", "program": "dft", "energy_above_hull_meV_per_atom": 45, "band_gap_eV": 0.65, "band_gap_with_spin_orbit_eV": 0.63, "magnetic_order": "antiferromagnetic"}, "notes_on_the_results": {"notes": ["The gap with spin–orbit coupling is HSE06's, less the 0.02 eV that the coupling takes from the gap in r²SCAN+rVV10 on this structure.", "The coupling changes the ground state's gap by at most a third, and on average narrows its direct gaps by under a third of the least one, so the bands are taken not to be inverted by it."]}, "run_times": {"this_property": ["HSE06 single point with band energies (20 atoms, 18 k-points, bands at 9 k-points, spin-polarised): 2.0 min on 32 vCPUs (Intel Xeon)."]}}